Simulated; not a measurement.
{"formula": "Cs4Zn3F10", "space_group": "Cmce", "property": "relaxed structure and formation energy", "method": {"name": "r²SCAN", "program": "dft", "known_error": "On oxides and halides in our tests, it missed measured formation enthalpies by 0.07 eV per atom and volumes by 1% on average. Its competing phases and elements may have used any of our builds. Put on one zero, their energies agreed within 0.13 meV per atom in nine of ten, but about one magnetic run in fifty ended in another state."}, "notes": ["A learned potential took the relaxation's first steps, and DFT finished it. No distortion of lower symmetry was looked for, except any that an order of spins or orbitals brings, so the crystal may be unstable against one.", "The hull is built from a list of measured and predicted phases of these elements, in the same method. Most of those were relaxed by a learned potential and then loosely by DFT, which in a few left the potential's cell as it was.", "A label such as Cs1 counts that element's sites, in the structure's order.", "The formation energy is relative to bcc Cs, hcp Zn and F₂ molecules.", "Our list of phases has no other structure of this formula, so none was compared.", "The gap of a halide in r²SCAN is typically 25 to 35% too narrow, by our tests."], "structure": {"cell": {"a": 6.199, "b": 14.524, "c": 13.796}, "sites": [["Cs", "8f", 0, 0.0446, 0.3612], ["Cs", "8f", 0, 0.2442, 0.1091], ["Zn", "4a", 0, 0, 0], ["Zn", "8f", 0, 0.1208, 0.8444], ["F", "8e", 0.25, 0.3873, 0.25], ["F", "8f", 0, 0.0247, 0.145], ["F", "8f", 0, 0.2467, 0.352], ["F", "16g", 0.2143, 0.0995, 0.9626]], "relaxed_in": "r²SCAN", "before_relaxation": {"source": "a measured one from the Crystallography Open Database", "space_group": "Cmce", "cell": {"a": 6.205, "b": 14.547, "c": 13.827}, "sites": [["Cs", "8f", 0, 0.0462, 0.3611], ["Cs", "8f", 0, 0.2439, 0.107], ["Zn", "4a", 0, 0, 0], ["Zn", "8f", 0, 0.1213, 0.8434], ["F", "8e", 0.25, 0.3866, 0.25], ["F", "8f", 0, 0.0255, 0.1443], ["F", "8f", 0, 0.2467, 0.3525], ["F", "16g", 0.2139, 0.0989, 0.9618]]}}, "values": {"formation_energy_eV_per_atom": -2.819, "energy_above_hull_meV_per_atom": 0, "cohesive_energy_eV_per_atom": 3.76, "band_gap_eV": 5.6, "gap_is_direct": true, "least_direct_gap_eV": 5.6, "density_g_per_cm3": 4.91, "volume_Å3_per_atom": 18.27, "magnetic_order": "none", "dimensions_of_bonding": 3, "is_polar": false, "nearest_neighbours_Å": {"Zn–F": 1.93, "Cs–F": 2.94}, "neighbours": {"Cs1": "10 F at 2.94 to 3.16 Å", "Cs2": "11 F at 3.04 to 3.55 Å", "Zn1": "6 F at 2.03 Å [ZnF₆ octahedron, angles 82 to 98°]", "Zn2": "6 F at 1.93 to 2.13 Å [ZnF₆ octahedron, uneven bonds, angles 77 to 100°]", "F1": "2 Zn at 2.03 Å (173° apart) and 4 Cs (2 at 3.16 and 2 at 3.24 Å)", "F2 and F4": "2 Zn at 2.03 to 2.13 Å (84° apart) and 4 Cs at 3.00 to 3.23 Å", "F3": "1 Zn at 1.93 Å and 5 Cs at 2.94 to 3.55 Å"}, "shortest_distances_of_other_pairs_Å": {"Zn–Zn": 2.77, "Cs–Zn": 3.7}, "lowest_mixture_of_other_formulas": [{"formula": "Cs7Zn4F15", "space_group": "P2_1/c", "share_of_atoms": 0.51, "formation_energy_eV_per_atom": -2.836, "structure_is_by_analogy": true}, {"formula": "CsZnF3", "space_group": "R-3m", "share_of_atoms": 0.49, "formation_energy_eV_per_atom": -2.793, "structure_is_from": "our own calculations"}], "energy_above_that_mixture_meV_per_atom": -4}, "measured": ["Measured at 293 K: a = 6.205 Å, b = 14.547 Å and c = 13.827 Å (European Journal of Solid State and Inorganic Chemistry 29, 679, 1992; COD 4030441). The relaxed volume is 0.5% smaller. In the measured cell, the relaxed fractional coordinates put every atom within 0.03 Å of its measured place.", "Measured: volume 18.35 Å³/atom (293 K, diffraction)."], "notes_on_the_results": {"notes": ["Through its 6 F, Zn1 shares faces with 2 Zn. Through its 6 F, Zn2 shares a face with 1 Zn, and corners with 2 Zn (Zn–F–Zn 173°). That count leaves out Cs.", "The relaxed crystal is itself among the listed phases, one from the Materials Project, and the Materials Project or the COD lists a sample in its space group.", "No moments survive from a start with parallel spins.", "The band gap is direct, at Γ. The valence bands are as high at the zone-boundary point k = (0, 1, 0), to within 0.01 eV. Here k is in the reciprocal axes of the conventional cell."]}, "run_times": {"relaxation_and_ground_state": ["The learned potential PET-MAD, first guess at the structure, which DFT may not use (34 atoms): 11 s on 4 vCPUs (AMD EPYC).", "r²SCAN single point (34 atoms, 16 k-points, spin-polarised): 32 s on 4 vCPUs (AMD EPYC).", "r²SCAN single point (34 atoms, 80 k-points): 18 s on 16 vCPUs (AMD EPYC).", "r²SCAN relaxation (34 atoms, 16 k-points, 4 steps): 12 s on 16 vCPUs (AMD EPYC).", "r²SCAN single point with band energies, 2 runs (34 atoms, 16 k-points): 8 s (bands at 8 k-points) and 16 s (bands at 31 k-points) on 16 vCPUs (AMD EPYC).", "Together these used 17 vCPU-minutes."]}}